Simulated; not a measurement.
{"formula": "Mg2OSe", "space_group": "Pmmn", "property": "point defect", "of": {"defect": "O vacancy"}, "method": {"name": "HSE06 supercell at one k-point, with the atoms held where r²SCAN left them after a search in PBEsol, and corrected for its size", "program": "VASP 6.6.1, with our DFT code for the band gap and the permittivities, and pydefect 0.10.1 for the correction", "known_error": "Seven anion vacancies' levels were 0.5 eV from measured ones on average."}, "notes": ["Charges from +2 to 0 were calculated, in a supercell of 64 atoms whose images lie 10.9 Å apart. There, at one mean-value k-point, away from Γ, VASP relaxed six defect structures with PBEsol, and then, with r²SCAN, the best at each charge that the defect held. A relaxation stops, often at its first step in the second functional, once it is predicted to gain under 4 meV more in the first or 8 meV in the second, and that gain is counted. One that runs out of steps may have up to 50 meV left. The size correction (after Kumagai and Oba) uses a static permittivity of 12.6 to 15.2 by axis.", "The remaining notes are on the crystal's structure and ground state.", "The gap in r²SCAN is typically 20 to 30% too narrow, by our tests."], "caution": "Some of these results are doubtful; see the notes after them.", "values": {"host_band_gap_eV": 3.57, "stable_charges": [2, 1, 0], "further_charges_may_be_stable": true, "transition_levels": [{"charges": "+2/+1", "above_valence_band_eV": 1.13, "below_conduction_band_eV": 2.44}, {"charges": "+1/0", "above_valence_band_eV": 1.72, "below_conduction_band_eV": 1.85}]}, "structure": {"origin_choice": 2, "cell": {"a": 3.684, "b": 4.047, "c": 8.092}, "sites": [["Mg", "2a", 0.25, 0.25, 0.1697], ["Mg", "2b", 0.25, 0.75, 0.4538], ["O", "2a", 0.25, 0.25, 0.4237], ["Se", "2a", 0.25, 0.25, 0.8339]], "relaxed_in": "r²SCAN", "starting_structure": "a calculated one from the Alexandria database"}, "ground_state": {"method": "r²SCAN", "program": "our DFT code", "energy_above_hull_meV_per_atom": 71, "magnetic_order": "none"}, "notes_on_the_results": {"notes": ["VASP then ran HSE06 on three of the defect's structures and on the perfect cell, with the atoms held. Those are the states that were stable in r²SCAN or might become so, and the hybrid hasn't tested any other charge. The valence-band top is the perfect cell's highest level, moved by r²SCAN's step from its k-point to the true top, and the gap of 3.6 eV is HSE06's by our DFT code.", "As the Fermi level rises through the gap, the defect's charge goes from +2 to +1, then 0. (+2/+1) lies 1.13 eV above the valence-band top and 2.44 eV below the conduction-band bottom. (+1/0) lies 1.72 eV above the valence-band top and 1.85 eV below the conduction-band bottom. No negative state was found to be stable in the gap.", "Counting from the valence-band top, the study from r²SCAN's energies, in the same gap, has (+2/+1) at 1.11 eV; (+1/0) at 1.85 eV.", "At a charge of +2, its 5 nearest Mg (at first 2.04 to 2.09 Å away) move by 0.1 to 0.4 Å outwards. At a charge of +1, with one unpaired electron, its 5 nearest Mg (at first 2.04 to 2.09 Å away) move by up to 0.3 Å outwards. At a charge of 0, its 5 nearest Mg (at first 2.04 to 2.09 Å away) move about 0.05 Å outwards.", "No run was made at a negative charge, since the search stops where PBEsol shows no level of the defect's own for more electrons, so such a state isn't ruled out.", "HSE06 often makes so wide a gap too narrow, by a few tenths of an eV or, in the widest, by over 2 eV, so levels may lie further from one edge or both than is given, and one just inside the true gap may be missed."]}, "run_times": {"this_property": ["Our DFT code, r²SCAN single point (8 atoms, 72 k-points): 5 s on 4 vCPUs (Intel Xeon 6975P-C).", "Our DFT code, HSE06 single point with band energies (8 atoms, 75 k-points, bands at 3 k-points): 28 s on 16 vCPUs (Intel Xeon).", "Our DFT code, r²SCAN single point with band energies (8 atoms, 160 k-points, bands at 4 k-points): 5 s on 4 vCPUs (AMD EPYC 9R45).", "Our DFT code, r²SCAN DFPT Γ-point phonons, permittivity and Born charges with their ground state (8 atoms, 72 k-points, 500-point k-mesh for the density and further k-points of its own for the field's response): 26 s on 16 vCPUs (AMD EPYC).", "pydefect, finite-size charge corrections, 8 runs: 2 to 3 s each on 4 vCPUs, summing to 17 s.", "Its runs, timed or not, include those on the perfect crystal, and the semilocal search for the defect's structures."]}}